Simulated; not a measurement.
{"formula": "CaYBiSe4", "space_group": "P2/m", "property": "dielectric response", "method": {"name": "r²SCAN perturbation theory for the field, and r²SCAN+rVV10 finite displacements for the vibrations, at 0 K", "program": "dft", "known_error": "In our tests of r²SCAN on salts of Pb or Bi, without spin–orbit coupling, the static permittivity was typically 17% from the measured one and up to 68% (12 crystals), and no electronic permittivity under 10 was compared with a measurement."}, "notes": ["The indices and the reflectance, at normal incidence, hold well below the gap and above the vibrations, and the polarisability is by Clausius and Mossotti's relation. A single permittivity is a mean over directions, and the single index and the reflectance follow from the mean electronic permittivity. The principal indices are listed lowest first, and the birefringence is their spread.", "Tensors have x along a and y in the plane of a and b, and a Born tensor is that of the atom at its site's listed position, with a row for each direction of the field. An element's sites are numbered in the structure's order.", "The listed frequencies are harmonic, at Γ and transverse, with each degenerate set given once. Stability away from Γ wasn't calculated."], "caution": "Some of these results are doubtful; see the notes after them.", "values": {"static_permittivity": 20.0, "electronic_permittivity": 7.33, "ionic_permittivity": 12.7, "refractive_index": 2.71, "principal_refractive_indices": [2.428, 2.777, 2.897], "birefringence": 0.47, "reflectance_below_the_gap": 0.212, "electronic_polarisability_Å3_per_formula_unit": 32.1, "static_permittivity_tensor": [[18.6, 0, 0], [0, 30.4, 0], [0, 0, 11.1]], "electronic_permittivity_tensor": [[7.71, 0, -0.07], [0, 8.39, 0], [-0.07, 0, 5.9]], "born_charges_e": [{"site": "Ca", "mean": 2.5, "tensor": [[1.75, 0, -0.22], [0, 2.2, 0], [-0.24, 0, 3.54]]}, {"site": "Y", "mean": 3.62, "tensor": [[5.23, 0, 0.02], [0, 3.79, 0], [0.29, 0, 1.84]]}, {"site": "Bi", "mean": 4.23, "tensor": [[4.17, 0, -0.16], [0, 6.22, 0], [-0.28, 0, 2.28]]}, {"site": "Se1", "mean": -2.67, "tensor": [[-2.95, 0, 0.49], [0, -3.3, 0], [0.34, 0, -1.75]]}, {"site": "Se2", "mean": -2.5, "tensor": [[-2.63, 0, -0.31], [0, -2.8, 0], [-0.23, 0, -2.08]]}], "infrared_active_frequencies_cm-1": [55, 57, 84, 86, 113, 119, 125, 172, 173, 190, 197, 217], "permittivity_that_each_adds": [0.02, 0.95, 4.87, 0.02, 2.33, 0.55, 0.28, 1.23, 1.19, 1.01, 0.2, 0.03], "other_optical_frequencies_cm-1": [128, 130, 135, 143, 146, 181], "highest_polar_longitudinal_frequency_cm-1": 245}, "structure": {"cell": {"a": 7.087, "b": 4.145, "c": 7.121, "beta": 108.45}, "sites": [["Ca", "1a", 0, 0, 0], ["Y", "1g", 0.5, 0, 0.5], ["Bi", "1f", 0, 0.5, 0.5], ["Se", "2m", 0.2541, 0, 0.7457], ["Se", "2n", 0.262, 0.5, 0.2529]], "relaxed_in": "r²SCAN+rVV10", "starting_structure": "a calculated one, made by putting other elements into a structure from the Materials Project or the Crystallography Open Database and relaxing it with the learned potential PET-OMat"}, "ground_state": {"method": "r²SCAN+rVV10", "program": "dft", "energy_above_hull_meV_per_atom": 26, "magnetic_order": "none"}, "notes_on_the_results": {"notes": ["Of the 12.7 that the ions add to the mean permittivity, 4.87 comes from the vibration at 84 cm⁻¹ (kinetic energy 79% Se and 17% Bi), 2.33 from that at 113 cm⁻¹ (60% Se, 20% Bi and 18% Y) and 1.23 from that at 172 cm⁻¹ (48% Ca, 41% Se and 11% Y). The lowest vibration that adds 0.1 or more is at 57 cm⁻¹ (51% Bi, 23% Se and 19% Y), and adds 0.95. The polar vibrations' mean frequency, weighted by what each adds and taken over inverse squares, is 97 cm⁻¹.", "The lowest optical vibration's kinetic energy is 37% Se, 31% Bi and 23% Y, and the highest one's 53% Ca and 32% Y.", "With so narrow a gap the electronic permittivity can be far off.", "The structure's symmetry forbids piezoelectricity.", "The remaining notes are on the crystal's structure and ground state.", "Spin–orbit coupling narrows the gap in r²SCAN+rVV10 little, if at all. In our tests on such compounds of Pb, Bi or Po, that gap was typically 20 to 30% narrower than HSE06's, which may itself be too wide."]}, "run_times": {"this_property": ["r²SCAN+rVV10 finite-difference Γ-point phonons with their ground state (7 atoms, 80 k-points): 61 s on 16 vCPUs (Intel Xeon).", "r²SCAN DFPT permittivity and Born charges with their ground state (7 atoms, 80 k-points, further k-points of its own for the field's response): 40 s on 16 vCPUs (AMD EPYC).", "Together these used 27 vCPU-minutes."]}}